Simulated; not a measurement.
{"formula": "HfTiO4", "space_group": "P-1", "property": "relaxed structure and formation energy", "method": {"name": "r²SCAN", "program": "dft", "known_error": "On oxides and halides in our tests, it missed measured formation enthalpies by 0.07 eV per atom and volumes by 1% on average. Its competing phases and elements may have used one too. Put on one zero, their energies agreed within 0.13 meV per atom in nine of ten, but about one magnetic run in fifty ended in another state."}, "notes": ["A learned potential took the relaxation's first steps, and DFT finished it. No distortion of lower symmetry was looked for, except any that an order of spins or orbitals brings, so the crystal may be unstable against one.", "The values with spin–orbit coupling rest on a further run, with no atom moved. All the others leave it out.", "The hull is built from a list of measured and predicted phases of these elements, in the same method. Most of those were relaxed by a learned potential and then loosely by DFT, which in a few left the potential's cell as it was.", "In our tests the cohesive energies of 22 transition metals missed by 0.4 eV per atom on average, and a compound carries its elements' errors in proportion.", "A label such as O1 counts that element's sites, in the structure's order.", "The formation energy is relative to hcp Hf, ω-Ti (lower in r²SCAN than its usual form) and O₂ molecules.", "In a wide-gap oxide of Ti, V, Nb, Ta, Mo or W, the gap in r²SCAN is typically 0 to 15% below the measured edge of absorption, by our tests."], "values": {"formation_energy_eV_per_atom": -3.548, "energy_above_hull_meV_per_atom": 16, "cohesive_energy_eV_per_atom": 7.28, "band_gap_eV": 3.64, "gap_is_direct": false, "least_direct_gap_eV": 3.75, "density_g_per_cm3": 7.4, "volume_Å3_per_atom": 10.85, "magnetic_order": "none", "formation_energy_with_spin_orbit_eV_per_atom": -3.545, "band_gap_with_spin_orbit_eV": 3.64, "least_direct_gap_with_spin_orbit_eV": 3.74, "dimensions_of_bonding": 3, "is_polar": false, "nearest_neighbours_Å": {"Ti–O": 1.82, "Hf–O": 2.05}, "neighbours": {"Hf": "7 O at 2.05 to 2.33 Å", "Ti": "6 O (5 at 1.82 to 1.99 and 1 at 2.27 Å) [TiO₆ octahedron, uneven bonds, angles 73 to 109°; 1 more O at 2.91 Å]", "O1": "1 Ti at 1.82 Å and 2 Hf at 2.12 and 2.25 Å", "O2": "1 Ti at 1.90 Å and 2 Hf at 2.05 and 2.20 Å", "O3": "2 Ti at 1.98 and 2.27 Å and 2 Hf at 2.09 and 2.33 Å", "O4": "2 Ti at 1.93 and 1.99 Å and 1 Hf at 2.05 Å"}, "shortest_distances_of_other_pairs_Å": {"Ti–Ti": 3.09, "Hf–Ti": 3.29, "Hf–Hf": 3.36}, "lowest_mixture_of_other_formulas": [{"formula": "HfO2", "space_group": "P2_1/c", "share_of_atoms": 0.5, "formation_energy_eV_per_atom": -3.802, "structure_is_from": "the Materials Project"}, {"formula": "TiO2", "space_group": "I4_1/amd", "share_of_atoms": 0.5, "formation_energy_eV_per_atom": -3.326, "structure_is_from": "the Materials Project"}], "energy_above_that_mixture_meV_per_atom": 16}, "measured": ["Measured on HfTiO4 (Pbcn): density 7.21 g/cm³.", "Measured on HfTiO4 (orthorhombic alpha-PbO2 type, disordered, Pbcn): formation enthalpy -2034 kJ/mol, or -3.513 eV/atom (powder, 298 K, oxide-melt solution calorimetry with tabulated oxide enthalpies).", "Measured on HfTiO4 (orthorhombic alpha-PbO2 type, disordered, Pbcn): formation enthalpy -2034 kJ/mol (powder, 298 K, oxide-melt solution calorimetry with tabulated oxide enthalpies).", "Measured on HfTiO4 (orthorhombic, Pbcn): optical gap 3.42 eV (film, annealed, indirect allowed transition, XPS Hf:Ti 0.38:0.62, optical absorption).", "Measured on HfTiO4 (orthorhombic, Pbcn): optical gap 3.42 eV (film, as deposited, indirect allowed transition, XPS Hf:Ti 0.48:0.52, optical absorption)."], "structure": {"cell": {"a": 4.88, "b": 5.021, "c": 5.354, "alpha": 94.65, "beta": 92.22, "gamma": 94.22}, "sites": [["Hf", "2i", 0.0248, 0.2801, 0.2184], ["Ti", "2i", 0.473, 0.2427, 0.6911], ["O", "2i", 0.218, 0.0831, 0.8826], ["O", "2i", 0.2474, 0.5915, 0.0779], ["O", "2i", 0.2557, 0.524, 0.5628], ["O", "2i", 0.291, 0.0434, 0.3849]], "relaxed_in": "r²SCAN", "before_relaxation": {"source": "an ordered model of a disordered alloy, made by putting other elements into a structure from the Materials Project or the Crystallography Open Database and relaxing it with the learned potential PET-OMat", "space_group": "P-1", "cell": {"a": 4.933, "b": 5.079, "c": 5.408, "alpha": 96.58, "beta": 93.74, "gamma": 93.2}, "sites": [["Hf", "2i", 0.0316, 0.2885, 0.2177], ["Ti", "2i", 0.4587, 0.2374, 0.6979], ["O", "2i", 0.213, 0.0751, 0.8793], ["O", "2i", 0.2481, 0.5881, 0.0782], ["O", "2i", 0.2504, 0.5185, 0.5663], ["O", "2i", 0.2978, 0.0483, 0.3778]]}}, "notes_on_the_results": {"notes": ["Through its 7 O, Hf shares edges with 3 Hf and 2 Ti, and corners with 6 Ti. Through its 6 O, Ti shares edges with 2 Hf and 2 Ti, and corners with 6 Hf.", "The TiO₂ in the mixture lies 14 meV per atom below its usual form, which is in space group P4_2/mnm (COD 9001681).", "Another structure of this formula, one from the Materials Project in space group P1, lies 13 meV per atom above the crystal.", "No moments survive from a start with parallel spins.", "The band gap is indirect, from a point near k = (0.07, 0.22, 0.07) to a point near k = (0.18, 0.31, −0.45). The least direct gap lies at a point near k = (0.1, 0.21, 0.09). Here k is in the reciprocal axes of the conventional cell."]}, "run_times": {"relaxation_and_ground_state": ["The learned potential PET-MAD, first guess at the structure, which DFT may not use (12 atoms): 11 s on 4 vCPUs (Intel Xeon).", "r²SCAN single point, 3 runs (12 atoms): from 5 s (48 k-points) to 65 s (80 k-points, spin-polarised) on 4 vCPUs, summing to 94 s.", "r²SCAN relaxation (12 atoms, 80 k-points, 7 steps): 15 s on 4 vCPUs (AMD EPYC 9R45).", "r²SCAN single point with band energies, 3 runs (12 atoms, 80 k-points): from 8 s (bands at 15 k-points) to 23 s (bands at 236 k-points) on 4 vCPUs (Intel Xeon), summing to 41 s.", "r²SCAN+SOC single point with band energies (12 atoms, 48 k-points, bands at 17 k-points): 29 s on 4 vCPUs (Intel Xeon Platinum 8488C).", "Together these used 13 vCPU-minutes."]}}